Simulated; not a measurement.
{"fragment": "cyclo[CH2CH2CH2CH2CH2CH]", "formula": "C6H11", "face": "Mo(321)", "about": "Part of a network of reactions for the thermal atomic layer deposition of Mo on itself. The slab was cut from the crystal at rev-vdW-DF2's lattice (a = 3.149 Å), and is 8.2 Å thick, with its lowest 45% of atoms held. It has narrow (110) terraces, between close-packed steps. In rev-vdW-DF2's tests of this slab with Cl, CO and an adatom, a finer k-mesh than the energies' moved an energy of adsorption by up to 0.02 eV (0.9%), a wider cell (where the site was the same) by 0.010 eV (0.5%), and more held layers by 0.007 eV (0.4%), where the percentages are of those energies' mean size.", "method": "Plane-wave PAW DFT. rev-vdW-DF2 made the structures and vibrations, from starts that learned potentials proposed, and r²SCAN+rVV10, optB88-vdW and RPBE are single points on those structures. optB88-vdW is close kin to rev-vdW-DF2, so their agreement shows little, and RPBE has no dispersion, so it binds large fragments too weakly. A star marks what is adsorbed. Each fragment is alone in its cell on a clean face, where a film that grows is crowded and rough. Energies are electronic, with no zero-point energy unless they say so. The slab is Mo66, with its lowest 30 atoms held, in a cell of 1.11 nm² by 27.5 Å, with a dipole correction. Its k-mesh is 2×2 shifted for structures and 3×3 for energies, which are extrapolated from a Gaussian smearing of 0.2 eV. Each energy had a search for lower electronic states. rev-vdW-DF2's also tested for a magnet, and the other methods have spin only where it found one. Free molecules and solids were relaxed in rev-vdW-DF2 too, in cells and meshes of their own, and each method has one cutoff for them and the slab. Atoms count as bonded within 1.22 times the sum of their covalent radii plus 0.1 Å, and hollows of different stacking aren't told apart. Wavenumbers are with the slab held still, so by the reduced mass the stretch of a bond to one of its atoms is too low, by up to about half where that atom is much the lighter.", "search": "The learned potential PET-MAD relaxed 112 starts, which were made by docking it at random sites. It then tried 96 changes to the lowest. Another learned potential relaxed 144 more starts. DFT relaxed 5 of the proposed structures.", "known_errors": ["Against 9 binding energies of H, O and small molecules on Ru, Rh and Ir, derived from measurements, the mean absolute error was 0.33 eV (29% of the mean size) in rev-vdW-DF2, 0.49 (43%) in r²SCAN+rVV10, 0.33 (29%) in optB88-vdW and 0.29 (25%) in RPBE. In rev-vdW-DF2, all of them were too strong. RPBE's error is mostly that of NH₃ and two alkanes, which it binds too weakly or not at all. In rev-vdW-DF2, 7 differences between them of over 0.2 eV (0.61 on average) were 25% off, and 100% had the right sign. So rev-vdW-DF2 missed our pass mark (0.2 eV and 25%, with differences under 50% off and 85% right in sign). Trends between faces are barely tested. No measured case had a halogen, a precursor or a large ligand, or was on Mo or a compound.", "A random 75 early fragments were searched again, about three times as hard and from another seed. In rev-vdW-DF2 that found a state over 0.1 eV lower (3% of a mean formation energy) in 6 of them, by at most 0.8 eV. The larger ones among them had had about 50 to 65 starts on PET-MAD, where later ones have 112."], "first_starts_that_became_something_else_on_PET-MAD": {"cyclo[CH2CH2CH2CH2CHCH]* + H*": 3}, "formation_energy_eV": {"reaction": "6 CH4(g) → cyclo[CH2CH2CH2CH2CH2CH]* + 6.5 H2(g)", "rev-vdW-DF2": 3.12, "r²SCAN+rVV10": 3.47, "optB88-vdW": 3.13, "RPBE": 4.94, "range": "1.82 eV, 50% of their mean size (0.35 eV without RPBE)", "signs": "agree"}, "in_rev-vdW-DF2": {"bonded": "C to 2 Mo; C to 1 Mo; H to 1 Mo", "bonds_to_the_slab_Å": {"C1–Mo(s)": [2.25, 2.39], "C3–Mo(s)": [2.5], "H5–Mo(s)": [2.05]}, "own_bonds_Å": {"C1–C3": 1.52, "C3–H5": 1.17, "C3–C6": 1.54, "C6–C9": 1.52, "C9–C12": 1.53, "C1–C15": 1.54, "C12–C15": 1.53}, "bader_charge_e": -0.42, "bader_charges_e": {"C1": -0.38, "C3": -0.04, "C6": 0.06, "C9": 0.05, "C12": 0.05, "C15": 0.03}, "work_function_eV": {"clean": 4.45, "with_it": 3.83}, "d_band_centre_of_the_bonded_atoms_when_clean_eV": -0.15, "largest_move_of_a_slab_atom_Å": 0.16, "wavenumbers_cm-1": "34 44 70 120 159 199 241 326 392 432 461 593 750 785 815 846 867 885 958 985 1013 1031 1058 1081 1120 1148 1200 1239 1257 1268 1294 1306 1313 1332 1336 1408 1428 1434 1443 1477 2227 2647 2818 2900 2914 2920 2950 2966 2967 2969 2971", "poses_and_their_eV_above_it_on_the_structures_mesh": [["C to 2 Mo; C to 1 Mo; H to 1 Mo", 0.0], ["C to 2 Mo; C to 1 Mo; H to 1 Mo", 0.09], ["C to 2 Mo; C to 1 Mo (×2); H to 1 Mo (×2)", 0.1]], "structure_Å": "C1 0.00 0.00 1.96; H2 1.04 -0.41 2.14; C3 0.01 1.48 2.30; H4 0.94 1.96 1.96; H5 -0.83 2.06 1.73; C6 -0.27 1.84 3.77; H7 0.65 1.63 4.34; H8 -0.45 2.92 3.86; C9 -1.42 1.04 4.37; H10 -1.55 1.30 5.43; H11 -2.36 1.30 3.86; C12 -1.16 -0.46 4.21; H13 -0.22 -0.73 4.72; H14 -1.97 -1.05 4.67; C15 -1.06 -0.82 2.72; H16 -2.05 -0.64 2.26; H17 -0.86 -1.89 2.57; Mo(s) -1.02 0.80 0.13; Mo(s) 0.91 -1.11 0.05"}, "run_times": ["a search for a fragment's poses with the learned potential PET-MAD (83 atoms): 687 s on 16 vCPUs (AMD EPYC).", "relaxations with a learned potential, and not DFT (83 atoms): 37 s on one shared H100.", "rev-vdW-DF2 relaxation of a slab, 6 runs (66 to 83 atoms): 29 to 856 s each on 16 vCPUs (AMD EPYC, Intel Xeon).", "rev-vdW-DF2 single point on a slab, with a search for lower electronic states, 3 runs (66 to 83 atoms): 27 to 1,071 s each on 16 vCPUs (AMD EPYC, Intel Xeon).", "r²SCAN+rVV10 single point on a slab, with a search for lower electronic states, 2 runs (66 to 83 atoms): 185 to 640 s each on 16 vCPUs (AMD EPYC, Intel Xeon).", "optB88-vdW single point on a slab, with a search for lower electronic states, 2 runs (66 to 83 atoms): 40 to 64 s each on 16 vCPUs (AMD EPYC).", "RPBE single point on a slab, with a search for lower electronic states, 2 runs (66 to 83 atoms): 35 to 154 s each on 16 vCPUs (AMD EPYC, Intel Xeon).", "rev-vdW-DF2 force constants of an adsorbate by finite differences in the DFT code, 3 runs (83 atoms): 512 to 1,782 s each on 16 vCPUs (AMD EPYC, Intel Xeon)."]}